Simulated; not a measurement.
{"formula": "Ba2CeZrS6", "space_group": "P2_1/c", "property": "orbital make-up of the electronic states", "method": {"name": "r²SCAN+rVV10, with Löwdin's projections of the states", "program": "our DFT code", "known_error": "In our tests on 61 crystals, our DFT code and VASP agreed within 0.05 eV on a centre and 1 point on a share nine times in ten, but another choice of orbitals often changes a share by 10 to 60% of itself, and typically moves a centre by 0.1 eV, or by 0.3 for an early metal's d and 0.7 for a metal's p."}, "notes": ["Our DFT code projects the states on free atoms' orbitals, made orthogonal by Löwdin's method, and our own script averages over energy, so counts and shares are approximate.", "A shell's centre is the mean energy of the middle 80% of its filled states, over all its element's atoms, and its marks are the means around their 10% and 90% points. Its count includes its share of the bonds, so a formally empty shell has one too.", "Energies are from the valence-band top, and states are counted down to −12 eV, or −17 for Ba 5p, Ce 5d, Zr 4d and S 3p. A shell may have gaps between its marks, so its centre is a mean and needn't be a level. Weight in a distant band can pull a mark far out, and the centre too.", "The shares of the highest filled and the lowest empty state are means over any states that are degenerate with them. Those within 0.3 eV can differ, since a flatter band nearby can outweigh that state.", "The rest of the states lies in shells that aren't named, such as most elements' outer s, or in no orbital, as between the atoms. Most metals' empty p shells aren't projected on, so their neighbours' counts and shares take in part of that weight.", "The empty d shell of Ba is projected on for the shares, and not for the counts.", "The d shells of Ba and Ce are wide enough to take in part of the neighbours' states, so their weight in the filled states can be too high.", "These states are calculated without spin–orbit coupling, which would split Ba 5p and Ce 4f.", "The remaining notes are on the crystal's structure and ground state.", "r²SCAN leaves the 4f electron of trivalent Ce at the Fermi level, which can make an insulator a metal. A partly filled 4f shell has several states in r²SCAN, and a calculation can end in one that is up to 0.1 eV per atom above the lowest.", "The gap in r²SCAN+rVV10 is typically 20 to 30% too narrow, by our tests."], "caution": "The crystal's structure or ground state is in some doubt; see the notes after the results.", "structure": {"cell": {"a": 7.111, "b": 7.325, "c": 12.414, "beta": 124.71}, "sites": [["Ba", "4e", 0.265, 0.0582, 0.7504], ["Ce", "2a", 0, 0, 0], ["Zr", "2d", 0.5, 0, 0.5], ["S", "4e", 0.18, 0.0128, 0.2569], ["S", "4e", 0.2506, 0.6981, 0.0402], ["S", "4e", 0.344, 0.2112, 0.0404]], "relaxed_in": "r²SCAN+rVV10", "starting_structure": "a calculated one from the Alexandria database"}, "values": {"filled_shells": {"Ba 5p": {"electrons_per_atom": 6.0, "centre_eV": -11.77, "lower_mark_eV": -12.4, "upper_mark_eV": -10.7}, "Ce 5d": {"electrons_per_atom": 2.3, "centre_eV": null, "lower_mark_eV": null, "upper_mark_eV": -1.0}, "Ce 4f": {"electrons_per_atom": 1.0, "centre_eV": -0.78, "lower_mark_eV": -2.0, "upper_mark_eV": -0.3}, "Zr 4d": {"electrons_per_atom": 2.6, "centre_eV": null, "lower_mark_eV": null, "upper_mark_eV": -1.5}, "S 3p": {"electrons_per_atom": 4.9, "centre_eV": -1.52, "lower_mark_eV": -2.9, "upper_mark_eV": -0.3}}, "shares_within_0.3_eV_of_the_valence_band_top_percent": {"S 3p": 88, "Ce 4f": 4, "Ba 5d": 4, "Ce 5d": 1, "Zr 4d": 1, "the rest": 3}, "shares_within_0.3_eV_of_the_conduction_band_bottom_percent": {"Ce 4f": 94, "S 3p": 3, "Zr 4d": 2, "Ba 5d": 1, "the rest": 1}, "shares_of_the_highest_filled_state_percent": {"S 3p": 92, "Ba 5d": 4, "Ce 5d": 1, "Zr 4d": 1, "the rest": 2}, "shares_of_the_lowest_empty_state_percent": {"Ce 4f": 98, "Zr 4d": 1}}, "ground_state": {"method": "r²SCAN+rVV10", "program": "our DFT code", "energy_above_hull_meV_per_atom": 10, "magnetic_order": "none"}, "notes_on_the_results": {"notes": ["Part of Ce 5d lies far down, among the s bands, which pull its lower mark down to −11.5 eV, and can pull its centre too, which comes out at −3.46 eV, so neither is given as a value.", "Part of Zr 4d lies far down, among the s bands, which pull its lower mark down to −9.6 eV, and can pull its centre too, which comes out at −2.95 eV, so neither is given as a value.", "The highest energy at which Ba 5p holds most of the states is −11.59 eV, with no empty range between that and the next filled states.", "The remaining notes are on the crystal's structure and ground state.", "Its Ce comes out tetravalent, with no moment, which is doubtful in a compound without N, O, F or Cl: in our tests Ce was trivalent in all 30 such compounds that had a gap and a measured structure, though most of their formulas ask for that. So the real crystal, if it exists, may have moments on Ce, and then a narrower gap or none, whatever the method's usual error."]}, "run_times": {"this_property": ["Our DFT code, r²SCAN+rVV10 single point with density of states, 2 runs (20 atoms, 48 k-points, 384-point k-mesh for the density of states): 2.2 to 3.0 min each on 16 vCPUs (Intel Xeon).", "Of these, the runs added for the analysis of the shells (methods run: r²SCAN+rVV10) used 48 vCPU-minutes.", "Of these, the runs added for the analysis of the band edges (methods run: r²SCAN+rVV10) used 36 vCPU-minutes.", "A calculation may also rest on runs that weren't added for it."]}}